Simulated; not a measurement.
{"formula": "Ba2AgGa3", "space_group": "Fmmm", "property": "orbital make-up of the electronic states", "method": {"name": "r²SCAN, with Löwdin's projections of the states", "program": "our DFT code", "known_error": "In our tests on 61 crystals, our DFT code and VASP agreed within 0.05 eV on a centre and 1 point on a share nine times in ten, but another choice of orbitals often changes a share by 10 to 60% of itself, and typically moves a centre by 0.1 eV, or by 0.3 for an early metal's d and 0.7 for a metal's p."}, "notes": ["Our DFT code projects the states on free atoms' orbitals, made orthogonal by Löwdin's method, and our own script averages over energy, so counts and shares are approximate.", "A shell's centre is the mean energy of the middle 80% of its filled states, over all its element's atoms, and its marks are the means around their 10% and 90% points. Its count includes its share of the bonds, so a formally empty shell has one too.", "Energies are from the Fermi level, and states are counted down to −12 eV, or −17 for Ba 5p, Ga 4s and Ga 4p. A shell may have gaps between its marks, so its centre is a mean and needn't be a level. Weight in a distant band can pull a mark far out, and the centre too.", "Densities of states are of both spins, and are converged to about 5%, except beside narrow peaks and in dips. Those at the Fermi level are averaged over about 0.1 eV, so beside a steep edge they take in its tail.", "The rest of the states lies in shells that aren't named, such as most elements' outer s, or in no orbital, as between the atoms. Most metals' empty p shells aren't projected on, so their neighbours' counts and shares take in part of that weight.", "The empty d shell of Ba is projected on for the shares, and not for the counts.", "The d shell of Ba is wide enough to take in part of the neighbours' states, so its weight at the Fermi level can be too high.", "These states are calculated without spin–orbit coupling, which would split Ba 5p."], "values": {"filled_shells": {"Ba 5p": {"electrons_per_atom": 6.0, "centre_eV": -13.81, "lower_mark_eV": -14.1, "upper_mark_eV": -13.4}, "Ag 4d": {"electrons_per_atom": 9.8, "centre_eV": -4.91, "lower_mark_eV": -5.4, "upper_mark_eV": -4.5}, "Ga 4s": {"electrons_per_atom": 1.3, "centre_eV": -6.12, "lower_mark_eV": -8.0, "upper_mark_eV": -2.4}, "Ga 4p": {"electrons_per_atom": 2.7, "centre_eV": -1.93, "lower_mark_eV": -6.9, "upper_mark_eV": -0.3}}, "states_at_the_fermi_level_per_eV_per_atom": 0.55, "mean_states_per_eV_per_atom_in_ranges_from_the_fermi_level": {"−1.5 to 0 eV": 0.62, "−0.3 to 0 eV": 0.58, "0 to 0.3 eV": 0.68, "0 to 1.5 eV": 0.56}, "shares_at_the_fermi_level_percent": {"Ga 4p": 58, "Ba 5d": 31, "Ga 4s": 2, "Ag 4d": 1, "the rest": 7}, "states_at_the_fermi_level_per_eV_per_atom_of_its_element": {"Ba 5d": 0.51, "Ag 4d": 0.047, "Ga 4s": 0.027, "Ga 4p": 0.64}}, "structure": {"cell": {"a": 9.092, "b": 9.795, "c": 15.768}, "sites": [["Ba", "8f", 0.25, 0.25, 0.25], ["Ba", "8h", 0, 0.2317, 0], ["Ag", "8i", 0, 0, 0.1686], ["Ga", "8i", 0, 0, 0.3399], ["Ga", "16n", 0.2357, 0, 0.4198]], "relaxed_in": "r²SCAN", "starting_structure": "a calculated one from the Alexandria database"}, "ground_state": {"method": "r²SCAN", "program": "our DFT code", "energy_above_hull_meV_per_atom": 47, "magnetic_order": "none"}, "notes_on_the_results": {"notes": ["Within 1.5 eV of the Fermi level the density of states, per eV and atom and averaged over about 0.1 eV, is highest (0.97) at −0.55 eV. It stays above half of that from −1.18 to +0.58 eV. Within 1.5 eV of the Fermi level it is lowest (0.33) at +1.45 eV."]}, "run_times": {"this_property": ["Our DFT code, r²SCAN single point with density of states, 2 runs (12 atoms, 6×6×6 k-mesh, 11×11×11 k-mesh for the density of states): 47 to 55 s each on 16 vCPUs (AMD EPYC).", "Of these, the runs added for the analysis of the shells (methods run: r²SCAN) used 15 vCPU-minutes.", "Of these, the runs added for the analysis of the Fermi level (methods run: r²SCAN) used 13 vCPU-minutes.", "A calculation may also rest on runs that weren't added for it."]}}